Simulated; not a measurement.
{"formula": "Ba2RuIr3O12", "space_group": "Cm", "property": "altermagnetism and spin splitting", "method": {"name": "r²SCAN", "program": "dft", "known_error": "Its classing of a given order agreed with a second analysis for all 137 antiferromagnets in our tests, so it is as sure as the calculated order and structure."}, "notes": ["These values belong to the calculated collinear order, which may well not be the real one, and another order would have others.", "The values leave out spin–orbit coupling.", "The remaining notes are on the crystal's structure and ground state.", "Without a U, r²SCAN can turn an insulating oxide or halide with moments into a metal.", "The magnetic orders were compared without spin–orbit coupling, which is strong on Ru and Ir, and can change which is lowest.", "r²SCAN can give a metal moments that are too large, or that the real one lacks, and can choose the wrong order."], "caution": "The crystal's structure or ground state is in some doubt; see the notes after the results.", "structure": {"cell": {"a": 12.342, "b": 7.058, "c": 7.116, "beta": 125.01}, "sites": [["Ba", "2a", 0, 0, 0], ["Ba", "2a", 0.246, 0, 0.7615], ["Ru", "2a", 0.579, 0, 0.7693], ["Ir", "2a", 0.5805, 0, 0.2739], ["Ir", "4b", 0.3298, 0.2529, 0.2772], ["O", "2a", 0.2548, 0, 0.1774], ["O", "2a", 0.5045, 0, 0.9489], ["O", "2a", 0.6469, 0, 0.5878], ["O", "2a", 0.9039, 0, 0.3703], ["O", "4b", 0.197, 0.285, 0.3395], ["O", "4b", 0.2051, 0.3046, 0.9529], ["O", "4b", 0.4493, 0.2043, 0.182], ["O", "4b", 0.4555, 0.1966, 0.596]], "relaxed_in": "r²SCAN", "starting_structure": "a calculated one from the Alexandria database"}, "values": {"is_altermagnet": false, "largest_spin_moment_within_a_sphere_μB": 1.23}, "ground_state": {"method": "r²SCAN", "program": "dft", "energy_above_hull_meV_per_atom": 54, "magnetic_order": "antiferromagnetic"}, "notes_on_the_results": {"notes": ["In the calculated order, spins are opposed in all of the Ir1–Ru pairs at 3.54 Å and in none at 3.58 Å. An element's sites are numbered as they come in the structure. The real crystal's pattern can be another.", "It isn't an altermagnet, since a translation takes one spin's atoms to the other's, which makes the two spins' bands the same at every k-point. None of the orders that were searched is one.", "The remaining notes are on the crystal's structure and ground state.", "The crystal's relaxation began in space group R-3m with 18 atoms in the primitive cell, and didn't keep that symmetry.", "Against the structure on which the magnetic orders were first compared, the lowest one's relaxation strains the crystal by up to 1.4% and shifts atoms by up to 0.73 Å.", "Spin–orbit coupling takes the ground state's density of states at the Fermi level from 0.25 to 0.34 per eV per atom."]}}